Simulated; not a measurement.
{"formula": "Fr2RbZnF6", "space_group": "Fm-3m", "property": "optical response and colour of a metal", "method": {"name": "r²SCAN", "program": "dft", "known_error": "In our tests on 21 metals, its reflectance near 633 nm missed the measured one by 4 percentage points in the median, but by 19 to 28 in copper, TiN and AuAl₂, and in an earlier test by 38 in VN."}, "notes": ["The spectrum is that of independent particles, without local fields or spin–orbit coupling. The free electrons' damping isn't calculated, but taken as 0.1 eV. The transitions between bands are smeared by 0.1 eV, and their lifetimes, which would smooth peaks and dips, are left out.", "A reflectance is a flat surface's at normal incidence, and the colour is that of its mirror reflection in daylight. They and ε are means over polarisations. The film is free-standing and has that mean ε, and the sunlight is AM1.5G. The sphere is far smaller than the wavelength, and a value for a range is a mean over photon energy.", "These are the figures of the magnetic order that is given, and can change much with that order. The plasma energy and colour can be far off if the moments are false.", "The lowest plasmon is taken as the first energy at which ε₁ rises through zero with an ε₂ under 2, or under 5 if that zero is sharp. The strongest peak of energy loss can lie far higher.", "The remaining notes are on the crystal's structure and ground state.", "Nearly all the compounds of Fr from which the hull is built are copies of like elements' compounds, so a missing competing phase is likelier than usual.", "Without a U, r²SCAN can turn an insulating oxide or halide with moments into a metal.", "r²SCAN can give a metal moments that are too large, or that the real one lacks, and can choose the wrong order."], "caution": "The crystal's structure or ground state is in some doubt; see the notes after the results.", "structure": {"cell": {"a": 9.256}, "sites": [["Fr", "8c", 0.25, 0.25, 0.25], ["Rb", "4a", 0, 0, 0], ["Zn", "4b", 0.5, 0.5, 0.5], ["F", "24e", 0.2894, 0, 0]], "relaxed_in": "r²SCAN", "starting_structure": "a guess, made by putting other elements into another crystal's structure, with its cell estimated from like compounds, by learned potentials and a fit to DFT's volumes"}, "values": {"unscreened_plasma_energy_of_free_electrons_eV": 1.06, "lowest_plasmon_eV": 0.72, "interband_onset_eV": null, "width_of_clear_window_above_plasmon_eV": 0.4, "reflectance_percent": {"450 nm": 20, "550 nm": 10, "633 nm": 5, "650 nm": 5}, "permittivity_at_633_nm": {"ε1": 2.5, "ε2": 0.02}, "interband_ε2": {"0.5 eV": 0.0, "0.75 eV": 0.01, "1 eV": 0.66, "1.25 eV": 1.0, "1.5 eV": 0.41, "2 eV": 0.0, "3 eV": 0.04, "5 eV": 0.0}, "colour_CIELAB": {"L*": 38, "a*": -9, "b*": -18, "C*": 20}, "sunlight_absorbed_by_an_opaque_piece_percent": 91, "daylight_through_a_10_nm_film_percent": 91, "absorption_of_a_small_sphere_in_water_um2_per_um3": {"400 to 700 nm": 9.3, "700 to 1350 nm": 3.1}, "mean_interband_ε2_from_800_to_2500_nm": 0.46}, "ground_state": {"method": "r²SCAN", "program": "dft", "energy_above_hull_meV_per_atom": 0, "magnetic_order": "ferromagnetic", "kind_of_order_is_decided_in_this_method": false}, "notes_on_the_results": {"notes": ["With the transitions between bands, the lowest plasmon lies at 0.72 eV, where the mean ε₁ rises through zero and ε₂, with the free electrons' part, is 0.30.", "Up to 8 eV, the mean ε₂ of the transitions between bands has local peaks of 1.1 at 1.2 eV and 3.6 at 2.6 eV. It is already over 1 at 0.3 eV, the lowest energy that is looked at, so no onset is given. But it falls under 1 higher up. Counting only energies below 5 eV, it stays there longest from 2.85 eV, and that stretch ends at 9.24 eV. It stays under 1 from the plasmon up to 1.11 eV, which is a clear window of 0.40 eV.", "Between 0.5 and 5 eV, a small sphere of it in water absorbs with its most prominent peak at 0.50 eV, where its cross-section for each volume is 62 μm² per μm³ and ε is −3.5 + 0.86i. The sphere's plasmon needs ε₁ near −3.5 and a small ε₂.", "The remaining notes are on the crystal's structure and ground state.", "The magnetic order is undecided, since the lowest states are too close to rank with confidence.", "The Zn ions lie on a symmetry axis and, by a rough count from the net moment, may have their d level partly filled. Uniform strains that split it led to no clearly lower state, but no run started from a Jahn–Teller distortion that alternates from ion to ion. So r²SCAN could have missed a gap that needs such a distortion, or an order of the orbitals or charges."]}, "run_times": {"this_property": ["r²SCAN single point with independent-particle optics (10 atoms, 432 k-points, 58 empty bands, k·p interpolation between the k-points, spin-polarised): 3.5 min on 4 vCPUs (AMD EPYC)."]}}